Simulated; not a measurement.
{"kind": "a ferroelectric domain wall in a random alloy", "material": "Al₀.₆₆₇Zn₀.₁₆₇Hf₀.₁₆₇N", "phase": "wurtzite (P6₃mc), whose non-polar parent has flat hexagonal layers. That phase is assumed, and needn't be the stable one, nor switch in practice", "condition": "on its own relaxed lattice", "wall": "180° wall on (10-10), the zigzag inversion boundary IDB*", "method": "Plane-wave PAW DFT at 0 K, with no applied field and no zero-point energy, in the DFT code, whose builds are named with the runs below. The main method is r²SCAN+rVV10, on whose forces the structures were relaxed. The periodic cell has 216 sites and two walls, and is 25 Å long. It holds one random arrangement (number 1), with the guests spread evenly over the planes, and its lattice is the single domain's, relaxed in the host's shape. The wall's energy is the mean of four walls, from two cells in which the domains have changed places, so that the alloy's local preference for either domain cancels. One wall was then put at four places, 2.8 Å apart, which climbing elastic bands join, with the wall held flat, so that all the rows of atoms in one plane reverse together. A wall that moves row by row meets lower barriers. The learned potential PET-MAD proposed starts and steps. It relaxed 6 shaken copies of each single domain, 11 of each place of the wall and several starting paths for each band, and DFT tried the lowest. A copy of a single domain in which a row had reversed wasn't counted, though in a rich alloy one can be lower. The values in r²SCAN, PBEsol, LDA and HSE06 are single points on the main method's structures, stretched as each one's lattice of the pure host is, which tend to agree better than separate relaxations would. In a rich alloy the pure host's stretch leaves the other methods under stress. The DFT code's energies are on a shifted 2×2×1 k-mesh, at a cutoff of 540 eV (510 in HSE06). Its search for lower electronic states was on for each of those points, which were closed shells, without spin.", "numerical_checks": "One arrangement in a small cell is only a sample. Along one series of AlScN the wall's energy strayed from a smooth trend by up to about 20%. Barriers hold only for the cell that is named, since in AlN eight lone defects' effects on one changed by 100% of their mean size, on average, in a cell of twice the area.", "series": ["The 180° wall on (10-10), the zigzag inversion boundary IDB*, in AlN alloyed with Zn and Hf in the ratio 1:1, in arrangement 1, changing the share of its Al that is replaced", "The 180° wall on (10-10), the zigzag inversion boundary IDB*, in AlN with about 33% of its Al replaced, in arrangement 1, changing the guests"], "lab_check": "No measured barrier or binding energy was found, nor any directly measured wall energy, so those are unchecked. The main method met five of six marks on walls' structure and gap, which were set beforehand. At GaN's (10-10) wall one domain's Ga layers lie 7.5 pm along c from the other's N layers, against a measured 8 ± 1 (7% less), and the wall expands by 4.7 pm, against 0 ± 4, which is the miss (1.7% of the planes' spacing; Labat et al., doi:10.1021/acsnano.5b03857). That plane is lower than (11-20), as is seen. The gap there is unchanged within 0.4%, where luminescence suggests a fall of 0.55% (arXiv:1607.04036). That met its mark only barely, so small changes of a gap shouldn't be trusted. In GaN with 31% Sc, the steps between facing columns are 2% larger for the metals, and 15% smaller for N, than those imaged in a film that its authors modelled at that share (arXiv:2312.08645).", "wall_energy_mJ_per_m2": {"r²SCAN+rVV10": 193, "r²SCAN": 184, "PBEsol": 182, "LDA": 194, "HSE06": 179}, "mean_barrier_of_the_three_steps_in_both_directions_mJ_per_m2": {"r²SCAN+rVV10": 328, "r²SCAN": 328, "PBEsol": 294, "LDA": 307, "HSE06": 326}, "agreement": "The methods agree on the sign of the wall's energy, and span 8% of the largest value. The methods agree on the sign of the mean barrier to one step of the wall, and span 10% of the largest value.", "frame": "The wall lies in the xy plane, with the domain A above it and B below, and a step moves it upwards, so that B grows. From the non-polar parent, A's cations are shifted against its anions towards +x, and B's towards −x, and at a 90° wall both towards +z as well. A row is a line of atoms along x.", "steps": [{"band": 1, "cations_in_the_rows_that_reverse": {"Al": 8, "Zn": 2, "Hf": 2}, "barrier_upwards_and_downwards_eV": {"r²SCAN+rVV10": [1.964, 2.083], "r²SCAN": [1.982, 2.1], "PBEsol": [1.771, 1.874], "LDA": [1.811, 1.902], "HSE06": [1.955, 2.106]}}, {"band": 2, "cations_in_the_rows_that_reverse": {"Al": 8, "Zn": 2, "Hf": 2}, "barrier_upwards_and_downwards_eV": {"r²SCAN+rVV10": [1.914, 1.951], "r²SCAN": [1.921, 1.959], "PBEsol": [1.747, 1.773], "LDA": [1.802, 1.83], "HSE06": [1.888, 1.951]}}, {"band": 3, "cations_in_the_rows_that_reverse": {"Al": 8, "Zn": 2, "Hf": 2}, "barrier_upwards_and_downwards_eV": {"r²SCAN+rVV10": [1.943, 2.067], "r²SCAN": [1.938, 2.038], "PBEsol": [1.724, 1.831], "LDA": [1.774, 1.911], "HSE06": [1.926, 2.011]}}], "in_r²SCAN+rVV10": {"lattice_Å": {"a": 3.221, "c": 5.02}, "shift_between_the_domains_as_a_share_of_the_pure_host's": 0.934, "wall's_area_in_the_cell_Å2": 97.0, "pure_host's_wall_energy_mJ_per_m2": 257, "bonds_and_charges": {"about": "An ion's neighbours are the counter-ions within 1.27 times the mean of its three shortest bonds.", "in_a_single_domain": {"Al": {"ions_by_number_of_neighbours": {"4": 72}, "shortest_mean_longest_bond_Å": [1.81, 1.903, 2.019], "least_and_most_Bader_charge": [2.49, 2.51]}, "N": {"least_and_most_Bader_charge": [-2.5, -1.69]}, "Zn": {"ions_by_number_of_neighbours": {"4": 18}, "shortest_mean_longest_bond_Å": [1.946, 2.044, 2.301], "least_and_most_Bader_charge": [1.05, 1.12]}, "Hf": {"ions_by_number_of_neighbours": {"4": 16, "5": 2}, "shortest_mean_longest_bond_Å": [1.958, 2.058, 2.418], "least_and_most_Bader_charge": [2.3, 2.37]}}, "within_2.9_Å_of_the_walls": {"Al": {"ions_by_number_of_neighbours": {"4": 32}, "shortest_mean_longest_bond_Å": [1.8, 1.9, 2.048], "least_and_most_Bader_charge": [2.49, 2.51]}, "N": {"least_and_most_Bader_charge": [-2.5, -1.69]}, "Zn": {"ions_by_number_of_neighbours": {"3": 1, "4": 7}, "shortest_mean_longest_bond_Å": [1.959, 2.031, 2.157], "least_and_most_Bader_charge": [1.07, 1.12]}, "Hf": {"ions_by_number_of_neighbours": {"4": 7, "5": 1}, "shortest_mean_longest_bond_Å": [1.946, 2.055, 2.275], "least_and_most_Bader_charge": [2.31, 2.38]}}}}, "gap_on_the_k-mesh,_which_misses_Γ,_in_a_single_domain_and_with_the_walls_eV": {"r²SCAN+rVV10": [2.56, 2.58], "HSE06": [3.42, 3.44]}, "structure_in_r²SCAN+rVV10": {"about": "The atoms within 2.9 Å of the plane where the domains were joined, in Å.", "cell": [[10.04, 0.0, 0.0], [0.0, 9.664, 0.0], [0.01, 1.544, 25.162]], "atoms": ["Al -0.310 6.316 -1.894", "N 2.833 6.517 -1.887", "Al -0.240 0.010 -1.874", "N 2.596 -0.158 -1.979", "Al -0.350 3.273 -1.896", "N 2.865 3.281 -2.046", "Al 4.659 6.350 -1.814", "N 7.798 6.293 -1.924", "Zn 4.646 -0.020 -1.809", "N 7.865 0.137 -1.764", "Al 4.714 3.254 -1.904", "N 7.765 3.205 -1.903", "Al 2.113 7.952 -1.065", "N 0.070 8.001 -0.948", "Hf 2.274 1.641 -1.043", "N 0.227 1.643 -1.116", "Zn 2.233 4.858 -0.997", "N 0.079 4.802 -0.902", "Hf 7.379 8.019 -0.926", "N 5.342 7.926 -0.912", "Al 7.184 1.701 -0.940", "N 5.255 1.690 -0.944", "Al 7.199 4.736 -1.019", "N 5.291 4.797 -0.995", "Al 0.336 8.000 0.959", "N 2.249 7.940 0.843", "Zn 0.267 1.643 0.968", "N 2.354 1.606 0.960", "Al 0.433 4.744 0.945", "N 2.273 4.860 1.014", "Al 5.322 8.030 0.986", "N 7.286 8.122 1.126", "Al 5.374 1.635 0.952", "N 7.338 1.579 0.949", "Al 5.281 4.716 0.896", "N 7.255 4.657 0.859", "Hf 2.766 9.626 1.917", "N -0.200 9.524 1.947", "Zn 2.919 3.254 1.951", "N -0.277 3.300 1.918", "Al 2.867 6.381 1.773", "N -0.185 6.413 1.869", "Al 7.962 9.755 1.875", "N 4.845 9.653 1.847", "Al 7.892 3.151 1.857", "N 4.894 3.174 1.784", "Hf 7.845 6.290 1.841", "N 4.836 6.397 1.795"]}, "run_times": ["r²SCAN+rVV10 relaxation of the unit cell, with starts or steps proposed by the learned potential PET-MAD, and its Berry phases (4 atoms): 26 s on 8 vCPUs (AMD EPYC).", "r²SCAN+rVV10 relaxations and elastic bands of a clean wall in the DFT code, with starts or steps proposed by the learned potential PET-MAD (36 atoms): 259 s on 8 vCPUs (AMD EPYC).", "r²SCAN+rVV10 single points, with a search for lower electronic states (36 atoms): 39 s on 8 vCPUs (AMD EPYC).", "r²SCAN+rVV10 relaxations of the alloy's two single domains, in the DFT code, with starts or steps proposed by the learned potential PET-MAD (216 atoms): 381 s on 16 vCPUs (AMD EPYC).", "r²SCAN+rVV10 relaxations of the alloy with the wall at one place, in the DFT code, with starts or steps proposed by the learned potential PET-MAD, 5 runs (216 atoms): 289 to 380 s each on 16 vCPUs (AMD EPYC, Intel Xeon).", "r²SCAN+rVV10 elastic bands of one step of the wall, in the DFT code, with starts or steps proposed by the learned potential PET-MAD, 3 runs (216 atoms): 1,605 to 1,880 s each on 16 vCPUs (AMD EPYC, Intel Xeon).", "r²SCAN+rVV10 single points, with a search for lower electronic states (216 atoms): 2,419 s on 16 vCPUs (Intel Xeon).", "r²SCAN relaxation of the unit cell, with starts or steps proposed by the learned potential PET-MAD, and its Berry phases (4 atoms): 22 s on 8 vCPUs (AMD EPYC).", "r²SCAN single points, with a search for lower electronic states (216 atoms): 2,522 s on 16 vCPUs (Intel Xeon).", "PBEsol relaxation of the unit cell, with starts or steps proposed by the learned potential PET-MAD, and its Berry phases (4 atoms): 20 s on 8 vCPUs (AMD EPYC).", "PBEsol single points, with a search for lower electronic states (216 atoms): 827 s on 16 vCPUs (Intel Xeon).", "LDA relaxation of the unit cell, with starts or steps proposed by the learned potential PET-MAD, and its Berry phases (4 atoms): 17 s on 8 vCPUs (AMD EPYC).", "LDA single points, with a search for lower electronic states (216 atoms): 300 s on 16 vCPUs (AMD EPYC).", "HSE06 relaxation of the unit cell, with starts or steps proposed by the learned potential PET-MAD (4 atoms): 19 s on 8 vCPUs (AMD EPYC).", "HSE06 single points, with a search for lower electronic states (216 atoms): 9,940 s on 16 vCPUs (Intel Xeon)."]}